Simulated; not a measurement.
{"formula": "Ca3MnN3", "space_group": "P6_3/m", "property": "dielectric response", "method": {"name": "r²SCAN+U (U = 1.7 eV on Mn) finite displacements for the vibrations and the Born charges, by forces and Berry phases, and HSE06 perturbation theory for the electronic permittivity, at 0 K, in its magnetic order", "program": "dft", "known_error": "In our tests of this method on magnetic insulators in which HSE06 gave a value, most of them with a U, the electronic permittivity was typically 5% from the measured one (12 crystals, whose mean errors reached 10%), and the static one typically 7% (15, many measured at room temperature, whose mean errors reached 21%)."}, "notes": ["Perturbation theory here doesn't take r²SCAN with spin, so the electronic permittivity is HSE06's, on the same structure.", "The indices and the reflectance, at normal incidence, hold well below the gap and above the vibrations, and the polarisability is by Clausius and Mossotti's relation. A single permittivity is a mean over directions, and the single index and the reflectance follow from the mean electronic permittivity. The principal indices are listed lowest first, and the birefringence is their spread.", "Tensors have x along a and y in the plane of a and b, and a Born tensor is that of the atom at its site's listed position, with a row for each direction of the field.", "The listed frequencies are harmonic, at Γ and transverse, with each degenerate set given once. Stability away from Γ wasn't calculated.", "The remaining notes are on the crystal's structure and ground state.", "r²SCAN can choose the wrong magnetic order, or give one to a crystal that really has none."], "caution": "Some of these results are doubtful; see the notes after them.", "structure": {"cell": {"a": 7.161, "c": 5.005}, "sites": [["Ca", "6h", 0.3665, 0.0947, 0.25], ["Mn", "2c", "1/3", "2/3", 0.25], ["N", "6h", 0.1118, 0.7116, 0.25]], "relaxed_in": "r²SCAN", "starting_structure": "a calculated one from the Open Quantum Materials Database"}, "values": {"static_permittivity": 15.2, "electronic_permittivity": 6.02, "ionic_permittivity": 9.16, "refractive_index": 2.45, "principal_refractive_indices": [2.36, 2.36, 2.63], "birefringence": 0.27, "reflectance_below_the_gap": 0.177, "electronic_polarisability_Å3_per_formula_unit": 16.6, "static_permittivity_tensor": [[14.5, 0, 0], [0, 14.5, 0], [0, 0, 16.6]], "electronic_permittivity_tensor": [[5.57, 0, 0], [0, 5.57, 0], [0, 0, 6.92]], "born_charges_e": [{"site": "Ca", "mean": 2.41, "tensor": [[1.72, -0.74, 0], [-0.77, 2.89, 0], [0, 0, 2.61]]}, {"site": "Mn", "mean": 0.06, "tensor": [[1.96, 0.02, 0], [-0.02, 1.96, 0], [0, 0, -3.74]]}, {"site": "N", "mean": -2.42, "tensor": [[-3.82, -0.1, 0], [-0.05, -2.09, 0], [0, 0, -1.36]]}], "infrared_active_frequencies_cm-1": [190, 191, 268, 333, 397, 709], "permittivity_that_each_adds": [1.49, 2.5, 3.12, 0.72, 0.56, 0.78], "other_optical_frequencies_cm-1": [134, 151, 162, 163, 167, 172, 210, 250, 255, 272, 276, 306, 319, 322, 329, 364, 411, 683, 714, 716], "highest_polar_longitudinal_frequency_cm-1": 795}, "ground_state": {"method": "r²SCAN", "program": "dft", "energy_above_hull_meV_per_atom": 24, "magnetic_order": "antiferromagnetic"}, "notes_on_the_results": {"notes": ["In r²SCAN the gap is under 0.3 eV, so the crystal was relaxed again in r²SCAN+U, with a U of 1.7 eV on Mn. These results are for that crystal, and the structure that is given is the one from which it began. The new cell is 0.2% larger, and its gap on the k-mesh is 0.55 eV.", "Of the 9.16 that the ions add to the mean permittivity, 3.12 comes from the vibration at 268 cm⁻¹ (kinetic energy 64% Ca, 21% Mn and 15% N), 2.50 from that at 191 cm⁻¹ (70% Mn and 30% Ca) and 1.49 from that at 190 cm⁻¹ (79% Ca and 13% Mn). The polar vibrations' mean frequency, weighted by what each adds and taken over inverse squares, is 236 cm⁻¹.", "The lowest optical vibration's kinetic energy is 85% Ca, and the highest one's 100% N.", "Where the gap without exact exchange is narrow or closed, as it is here, HSE06's electronic permittivity can be far off.", "The structure's symmetry forbids piezoelectricity.", "For comparison, the crystal was relaxed again and calculated wholly in PBEsol, with a U of 3.9 eV on Mn. Against the new cell's, its volume there is 2.0% smaller. Its gap on the k-mesh is then 0.39 eV. That gives a mean electronic permittivity of 7.33 and a static one of 16.7, with the lowest vibration at 128 cm⁻¹. That relaxation, and any run in PBEsol with phonons or Berry phases, count in this record's times, but not in its values.", "The remaining notes are on the crystal's structure and ground state.", "The crystal lies 24 meV per atom above another structure of this formula, one from the Materials Project in space group Cmcm.", "Calculated moments can open a gap as narrow as this crystal's in one that is really a metal, as r²SCAN's do in TaSe₂, though a real gap may also be wider."]}, "run_times": {"this_property": ["r²SCAN+U single point (14 atoms, 80 k-points, spin-polarised): 38 s on 4 vCPUs (Intel Xeon).", "r²SCAN+U single point, 2 runs (14 atoms, spin-polarised): 23 s (288 k-points) and 24 s (216 k-points) on 16 vCPUs (Intel Xeon).", "r²SCAN+U relaxation (14 atoms, 96 k-points, spin-polarised, 6 steps): 14 s on 16 vCPUs (Intel Xeon).", "r²SCAN+U single point with band energies, 2 runs (14 atoms, 216 k-points, spin-polarised): 22 s (bands at 26 k-points) and 36 s (bands at 98 k-points) on 16 vCPUs (Intel Xeon).", "r²SCAN+U finite-difference Γ-point phonons with their ground state (14 atoms, 216 k-points, spin-polarised): 11 min on 16 vCPUs (Intel Xeon).", "r²SCAN+U single point with Berry-phase polarisation, 12 runs (14 atoms, 288 k-points, spin-polarised): 19 to 71 s each on 16 vCPUs (Intel Xeon), summing to 9.3 min.", "HSE06 single point (14 atoms, 45 k-points, spin-polarised): 55 s on 16 vCPUs (Intel Xeon).", "HSE06 DFPT permittivity and Born charges with their ground state (14 atoms, 45 k-points, further k-points of its own for the field's response, spin-polarised): 8.2 min on 32 vCPUs (Intel Xeon).", "PBEsol+U single point, 10 runs (14 atoms, spin-polarised): from 13 s (36 k-points, light settings) to 69 s (288 k-points) on 4 vCPUs (Intel Xeon), summing to 5.7 min.", "PBEsol+U search for the lowest filling of the orbitals, 2 runs (14 atoms, 12 k-points, spin-polarised, light settings): 7 to 9 s each on 4 vCPUs (Intel Xeon).", "PBEsol+U relaxation (14 atoms, 96 k-points, spin-polarised, 5 steps): 16 s on 16 vCPUs (Intel Xeon).", "PBEsol+U single point with band energies (14 atoms, 216 k-points, bands at 98 k-points, spin-polarised): 23 s on 16 vCPUs (Intel Xeon).", "PBEsol+U single point with band energies (14 atoms, 216 k-points, bands at 25 k-points, spin-polarised): 50 s on 4 vCPUs (Intel Xeon).", "PBEsol+U DFPT Γ-point phonons, permittivity and Born charges with their ground state (14 atoms, 216 k-points, further k-points of its own for the field's response, spin-polarised): 7.3 min on 16 vCPUs (Intel Xeon).", "Together these used 13 vCPU-hours."]}}